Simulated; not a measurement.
{"formula": "Ba2GeO4", "space_group": "Pna2_1", "property": "effective masses", "method": {"name": "r²SCAN without spin–orbit coupling or phonons, as the bare bands' conductivity masses, averaged over each edge's carriers at 300 K", "program": "The DFT code and BoltzTraP2 26.3.1", "known_error": "We have no test on bands as narrow as its holes', whose masses depend strongly on the functional, and whose real carriers often hop as small polarons, while in our tests the electrons' masses of 12 semiconductors were 8% off HSE06's."}, "notes": ["A carrier's mass is the harmonic mean over directions.", "The distance to the next band is the least at one k-point, among the states within 0.1 eV of the edge.", "A density-of-states mass gives the effective density of states at 300 K, and can lie under the conductivity mass where a band isn't parabolic.", "The remaining notes are on the crystal's structure and ground state.", "The gap in r²SCAN is typically 20 to 30% too narrow, by our tests."], "structure": {"cell": {"a": 15.185, "b": 6.017, "c": 10.447}, "sites": [["Ba", "4a", 0.046, 0.2349, 0], ["Ba", "4a", 0.1251, 0.7341, 0.226], ["Ba", "4a", 0.1252, 0.2274, 0.6211], ["Ba", "4a", 0.2044, 0.7304, 0.8414], ["Ge", "4a", 0.0149, 0.2604, 0.343], ["Ge", "4a", 0.2351, 0.7396, 0.5062], ["O", "4a", 0.0149, 0.9773, 0.7562], ["O", "4a", 0.0319, 0.4995, 0.7736], ["O", "4a", 0.0356, 0.7666, 0.9957], ["O", "4a", 0.1215, 0.7827, 0.4935], ["O", "4a", 0.129, 0.2927, 0.354], ["O", "4a", 0.2134, 0.1891, 0.8563], ["O", "4a", 0.2169, 0.4891, 0.0619], ["O", "4a", 0.2375, 0.0217, 0.1106]], "relaxed_in": "r²SCAN", "starting_structure": "a calculated one from the Materials Project"}, "values": {"electron_mass_mₑ": 0.44, "electron_masses_by_direction_mₑ": {"along c": 0.41, "along b": 0.42, "along a": 0.49}, "electron_density_of_states_mass_mₑ": 0.43, "effective_density_of_conduction_states_at_300_K_per_cm3": 7e+18, "conduction_bottom_at": "Γ", "distance_to_the_next_conduction_band_eV": 0.38, "hole_mass_mₑ": 15, "hole_masses_by_direction_mₑ": {"along b": 12, "along a": 13, "along c": 24}, "hole_density_of_states_mass_mₑ": 9.6, "effective_density_of_valence_states_at_300_K_per_cm3": 7.5e+20, "valence_top_at": "Γ", "distance_to_the_next_valence_band_eV": 0.0}, "ground_state": {"method": "r²SCAN", "program": "dft", "energy_above_hull_meV_per_atom": 0, "magnetic_order": "none"}, "run_times": {"this_property": ["r²SCAN single point with band energies, 6 runs (56 atoms, 12 k-points): from 34 s (bands at 18 k-points) to 7.6 min (bands at 320 k-points) on 16 vCPUs (AMD EPYC), summing to 20 min.", "BoltzTraP2, band interpolation and Boltzmann transport (56 atoms, 29 bands, 254 irreducible k-points): 11 s on 4 vCPUs (AMD EPYC).", "Together these used 5.4 vCPU-hours."]}}